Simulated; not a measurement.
{"formula": "Ba3YHf2O9", "space_group": "P-3m1", "property": "magnetic ground state among collinear orders", "method": {"name": "r²SCAN", "program": "dft", "known_error": "On oxides and halides that come out as metals without a U in our tests, it told rightly whether a magnet has a net moment or is an antiferromagnet in 25 of 44, and gave moments to 32 of 38 that have no magnetic order. Its competing phases and elements may have used any of our builds. Put on one zero, their energies agreed within 0.13 meV per atom in nine of ten, but about one magnetic run in fifty ended in another state."}, "notes": ["The moments are spins alone, and a site's is that within a sphere whose radius is about 0.4 of its atom's shortest bond.", "A label such as O1 counts that element's sites, in the structure's order.", "The values with spin–orbit coupling rest on a further run, with no atom moved and the spins started along c. All the others leave it out.", "r²SCAN can give a metal moments that are too large, or that the real one lacks, and can choose the wrong order."], "caution": "Some of these results are doubtful; see the notes after them.", "values": {"magnetic_order": "ferromagnetic", "kind_of_order_is_decided_in_this_method": false, "net_moment_μB_per_formula_unit": 1.0, "magnetisation_T": 0.05, "site_moments_μB": {"O1": 0.09, "O2": 0.13}, "spin_polarisation_at_fermi_level_percent": -93, "whole_band_gap_of_the_insulating_spin_eV": 4.87, "with_spin_orbit": {"net_spin_moment_μB_per_formula_unit": 0.99}, "without_it_on_the_same_k_points": {"net_spin_moment_μB_per_formula_unit": 1.0}, "list_of_orders": [{"order": "parallel spins", "energy_meV_per_magnetic_atom": 0}, {"order": "no moments", "energy_meV_per_magnetic_atom": 3.4}]}, "structure": {"cell": {"a": 6.017, "c": 7.387}, "sites": [["Ba", "1a", 0, 0, 0], ["Ba", "2d", "1/3", "2/3", 0.3343], ["Y", "1b", 0, 0, 0.5], ["Hf", "2d", "1/3", "2/3", 0.8378], ["O", "3e", 0.5, 0, 0], ["O", "6i", 0.1728, 0.8272, 0.6768]], "relaxed_in": "r²SCAN", "starting_structure": "a calculated one from the Alexandria database"}, "ground_state": {"method": "r²SCAN", "program": "dft", "energy_above_hull_meV_per_atom": 57}, "notes_on_the_results": {"notes": ["By their coarse meshes of k-points, the list's energies can be several meV off.", "The polarisation is averaged over about 0.1 eV, and is negative since it favours the minority spin.", "The magnetic order is undecided, since the lowest states are too close to rank with confidence. One of them has no moments, and the values are for another.", "No state is clearly lower than this one, of those found from seven collinear starts. The list's distances and energies, per O, are from rougher runs with fewer k-points, on the structure relaxed from parallel spins. With the full k-points, and relaxed only where that promised a gain, the best other state lies 3.4 meV per O higher. One rougher run, whose opposed spins are slight within the atomic spheres, ended 2.8 meV per O above parallel spins, and isn't counted among the other states.", "The ground state's Fermi level lies about 0.2 eV below a gap of about 4.5 eV, with 1 hole between them for every 15 atoms. It is a half-metal, with its gap in the majority spin. The polarisation's average reaches an edge of that gap, so the polarisation isn't a half-metal's 100% in the other spin, and the crystal may only be near one. The crystal's carriers and moments are those of holes in its anions' p bands. A functional without exact exchange spreads such holes too far, and so can a hybrid on the same symmetric structure. A real crystal would probably trap them, on single anions or in bonds between two, and not be a magnetic metal."]}}